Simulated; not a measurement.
{"formula": "Mn2FeZnN", "space_group": "P4/mmm", "property": "magnetic ground state among collinear orders", "method": {"name": "r²SCAN", "program": "dft", "known_error": "On metals of V to Ni other than oxides and halides in our tests, it told rightly whether a magnet has a net moment or is an antiferromagnet in 82 of 96, made strong magnets' net moments 14% too large on average, and gave moments to 13 of 22 that have no magnetic order. Its competing phases and elements may have used any of our builds. Put on one zero, their energies agreed within 0.13 meV per atom in nine of ten, but about one magnetic run in fifty ended in another state."}, "notes": ["The moments are spins alone, and a site's is that within a sphere whose radius is about 0.4 of its atom's shortest bond.", "Plain r²SCAN's moments in the antiferromagnetic metals that we tested were about right where the measured ones are large, but 1 to 2 μB too high where those are about 2 μB or less. Plain r²SCAN also gives moments, small or large, to many metals that have no magnetic order.", "r²SCAN's large moments on Mn made several metals' volumes over 5% too large in our tests.", "r²SCAN puts the magnetic metals Cr, Fe and Co too low in energy beside many of their compounds, so this crystal's energy above the hull may be too high."], "caution": "Some of these results are doubtful; see the notes after them.", "structure": {"cell": {"a": 3.986, "c": 3.727}, "sites": [["Mn", "2e", 0, 0.5, 0.5], ["Fe", "1a", 0, 0, 0], ["Zn", "1c", 0.5, 0.5, 0], ["N", "1b", 0, 0, 0.5]], "relaxed_in": "r²SCAN", "starting_structure": "a calculated one, made by putting other elements into a structure from the Materials Project or the Crystallography Open Database and relaxing it with the learned potential PET-OMat"}, "values": {"magnetic_order": "antiferromagnetic", "kind_of_order_is_decided_in_this_method": true, "net_moment_μB_per_formula_unit": 0.0, "site_moments_μB": {"Mn": [3.04, -3.04], "Fe": [2.2, -2.2], "Zn": [0.06, -0.06], "N": [0.06, -0.06, 0.0]}, "list_of_orders": [{"order": "the ground state's order (spins opposed in 1/4 of the Fe–Mn pairs at 2.73 Å, 1/4 of the Mn–Mn pairs at 2.83 Å, half of the Fe–Fe pairs at 3.71 Å and half of the bridged Mn–Mn pairs at 4.00 Å)", "energy_meV_per_magnetic_atom": -0.8}, {"order": "parallel spins", "energy_meV_per_magnetic_atom": 0}, {"order": "spins opposed in half of the Fe–Mn pairs at 2.73 Å, half of the Mn–Mn pairs at 2.83 Å, all of the Fe–Fe pairs at 3.71 Å and all of the bridged Mn–Mn pairs at 4.00 Å", "energy_meV_per_magnetic_atom": 25}, {"order": "Fe opposed to Mn (spins opposed in all of the Fe–Mn pairs at 2.73 Å, none of the Mn–Mn pairs at 2.83 Å, none of the Fe–Fe pairs at 3.71 Å and none of the bridged Mn–Mn pairs at 4.00 Å)", "energy_meV_per_magnetic_atom": 65}]}, "ground_state": {"method": "r²SCAN", "program": "dft", "energy_above_hull_meV_per_atom": 44}, "notes_on_the_results": {"notes": ["By their coarse meshes of k-points, the list's energies can be several meV off.", "Spins are opposed in 1/4 of the Fe–Mn pairs at 2.73 Å and in 1/4 of the Mn–Mn pairs at 2.82 Å. The spins form (111) layers 2.2 Å apart, two up and two down. The pairs that N bridges at over 140° are Fe–N–Fe at 3.73 Å (180°), half opposed; and Mn–N–Mn at 3.99 Å (180°), half opposed.", "This is the lowest state found from 15 collinear starts. The list's distances and energies, per Mn or Fe atom, are from rougher runs with fewer k-points, on the structure relaxed from parallel spins. With the two compared states relaxed and with the full k-points, this state lies 14.8 meV per Mn or Fe atom below parallel spins. The list leaves out further states, from +42 up.", "In its magnetic order, a distortion strains the crystal by up to 1.0% and shifts atoms by up to 0.09 Å, which is averaged out in the structure that is given. Before that averaging, Mn has 2 N at 1.98 and 2.01 Å."]}}